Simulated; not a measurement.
{"formula": "Ti4InGeC2", "space_group": "P-6m2", "property": "electric field gradients and quadrupole couplings", "method": {"name": "r²SCAN", "program": "dft", "known_error": "In our tests on 74 crystals, 83 quadrupole couplings of various elements lay typically 10% from the measured ones, and within 25% four times in five, though small ones can be far off."}, "notes": ["The gradients are for atoms at rest. Vzz is the tensor's principal value of largest size. A coupling is the size of eQVzz/h, for the isotope's tabulated quadrupole moment Q (Stone, IAEA, INDC(NDS)-0833, 2021). A site's number counts its element's sites in the structure's order.", "Spin–orbit coupling is left out, which can move the gradients at and beside In. In our tests it moved some heavy elements' by next to nothing, and Bi's in Bi₂Se₃ by over half."], "caution": "Some of these results are doubtful; see the notes after them.", "values": {"sites": {"Ti1": {"Vzz_1e21_V_per_m2": 1.29, "asymmetry": 0.0, "isotope": "49Ti", "quadrupole_coupling_size_MHz": 7.69, "highest_NQR_line_MHz": 1.65}, "Ti2": {"Vzz_1e21_V_per_m2": 2.89, "asymmetry": 0.0, "isotope": "49Ti", "quadrupole_coupling_size_MHz": 17.3, "highest_NQR_line_MHz": 3.7}, "In": {"Vzz_1e21_V_per_m2": -22.9, "asymmetry": 0.0, "Vzz_axis": "along c", "isotope": "115In", "quadrupole_coupling_size_MHz": 428, "highest_NQR_line_MHz": 71.4}, "Ge": {"Vzz_1e21_V_per_m2": -22.2, "asymmetry": 0.0, "isotope": "73Ge", "quadrupole_coupling_size_MHz": 105, "highest_NQR_line_MHz": 17.5}, "C": {"Vzz_1e21_V_per_m2": 0.18, "asymmetry": 0.0}}}, "structure": {"cell": {"a": 3.11, "c": 13.516}, "sites": [["Ti", "2g", 0, 0, 0.3461], ["Ti", "2h", "1/3", "2/3", 0.1791], ["In", "1a", 0, 0, 0], ["Ge", "1d", "1/3", "2/3", 0.5], ["C", "2i", "2/3", "1/3", 0.2611]], "relaxed_in": "r²SCAN", "starting_structure": "a calculated one from the Open Quantum Materials Database"}, "ground_state": {"method": "r²SCAN", "program": "dft", "energy_above_hull_meV_per_atom": 9, "magnetic_order": "none"}, "notes_on_the_results": {"notes": ["By Löwdin's projections, In's p orbital along the axis of Vzz holds 1.08 electrons, and the two across it 0.67 each on average. These counts move charge from anions to cations, so they compare only between sites with like neighbours, and to about 0.03 electron. In our tests such counts followed large changes of a gradient, but not always those of about 10%.", "At Ti1, Ti2, Ge and C, a coarser mesh of k-points may change the gradient by up to a quarter, or by 0.04 × 10²¹ V/m² where it is small."]}, "run_times": {"this_property": ["r²SCAN single point with electric field gradients (8 atoms, 4,056 k-points): 16 s on 16 vCPUs (Intel Xeon).", "r²SCAN single point with electric field gradients (8 atoms, 2,000 k-points): 24 s on 4 vCPUs (AMD EPYC).", "r²SCAN single point (8 atoms, 1,024 k-points): 24 s on 4 vCPUs (AMD EPYC).", "Together these used 7.5 vCPU-minutes."]}}